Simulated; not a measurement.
{"formula": "SiC", "space_group": "P3m1", "property": "band gap under pressure", "method": {"name": "r²SCAN, from cells of slightly less and more volume with the shape and atoms relaxed, at 0 K", "program": "our DFT code", "known_error": "In our tests of r²SCAN on nine mostly stiff crystals without moments, the gap's dE/d ln V was on average 1.0 eV from the measured one and its dE/dP 7 meV per GPa, though a soft crystal's error per GPa can be many times that."}, "notes": ["The remaining notes are on the crystal's structure and ground state.", "The gap in r²SCAN is typically 20 to 30% too narrow, by our tests."], "caution": "Some of these results are doubtful; see the notes after them.", "structure": {"cell": {"a": 3.079, "c": 52.865}, "sites": [["Si", "1a", 0, 0, 0], ["Si", "1a", 0, 0, 0.0953], ["Si", "1a", 0, 0, 0.238], ["Si", "1a", 0, 0, 0.4285], ["Si", "1a", 0, 0, 0.5238], ["Si", "1a", 0, 0, 0.7142], ["Si", "1a", 0, 0, 0.8095], ["Si", "1b", "1/3", "2/3", 0.0477], ["Si", "1b", "1/3", "2/3", 0.1905], ["Si", "1b", "1/3", "2/3", 0.3333], ["Si", "1b", "1/3", "2/3", 0.4761], ["Si", "1b", "1/3", "2/3", 0.619], ["Si", "1b", "1/3", "2/3", 0.7619], ["Si", "1b", "1/3", "2/3", 0.9048], ["Si", "1c", "2/3", "1/3", 0.1429], ["Si", "1c", "2/3", "1/3", 0.2856], ["Si", "1c", "2/3", "1/3", 0.3809], ["Si", "1c", "2/3", "1/3", 0.5714], ["Si", "1c", "2/3", "1/3", 0.6667], ["Si", "1c", "2/3", "1/3", 0.8571], ["Si", "1c", "2/3", "1/3", 0.9524], ["C", "1a", 0, 0, 0.0357], ["C", "1a", 0, 0, 0.131], ["C", "1a", 0, 0, 0.2738], ["C", "1a", 0, 0, 0.4642], ["C", "1a", 0, 0, 0.5595], ["C", "1a", 0, 0, 0.7499], ["C", "1a", 0, 0, 0.8453], ["C", "1b", "1/3", "2/3", 0.0835], ["C", "1b", "1/3", "2/3", 0.2262], ["C", "1b", "1/3", "2/3", 0.3691], ["C", "1b", "1/3", "2/3", 0.512], ["C", "1b", "1/3", "2/3", 0.6548], ["C", "1b", "1/3", "2/3", 0.7977], ["C", "1b", "1/3", "2/3", 0.9406], ["C", "1c", "2/3", "1/3", 0.1786], ["C", "1c", "2/3", "1/3", 0.3213], ["C", "1c", "2/3", "1/3", 0.4166], ["C", "1c", "2/3", "1/3", 0.6071], ["C", "1c", "2/3", "1/3", 0.7024], ["C", "1c", "2/3", "1/3", 0.8928], ["C", "1c", "2/3", "1/3", 0.9881]], "relaxed_in": "r²SCAN", "starting_structure": "a calculated one from the Materials Project"}, "values": {"gap_slope_with_pressure_meV_per_GPa": -1.7, "gap_slope_with_log_volume_eV": 0.38, "least_direct_gap_slope_with_log_volume_eV": 0.12, "hydrostatic_bulk_modulus_GPa": 228}, "measured": ["Measured on SiC (β (cubic), F-43m): bulk modulus 224 GPa.", "Measured on SiC (cubic, F-43m): bulk modulus 225 GPa.", "Measured on SiC (3C, F-43m): pressure slope of the gap -3.4 meV/GPa (from re-analysis of measured pressure data).", "Measured on SiC (3C, F-43m): pressure slope of the gap -3.4 meV/GPa (indirect gap, linear coefficient, optical absorption).", "Measured on SiC (3C, F-43m): pressure slope of the gap -3.4 meV/GPa (reanalysed experimental data, absorption edge)."], "ground_state": {"method": "r²SCAN", "program": "our DFT code", "energy_above_hull_meV_per_atom": 0, "band_gap_eV": 1.97, "magnetic_order": "none"}, "notes_on_the_results": {"notes": ["With 2% less and more volume (steps of 0.02 in ln V), and the shape and atoms relaxed, the pressure changes by +4.73 and −4.38 GPa, which is a bulk modulus of 228 GPa. Each 1% of volume changes a by 0.33% and c by 0.33%.", "The r²SCAN gap changes by −8 meV when squeezed and by +8 meV when stretched, so dE/d ln V is 0.38 eV and dE/dP is −1.7 meV per GPa.", "The least direct gap changes by −3 meV when squeezed and by +2 meV when stretched, so its dE/d ln V is 0.12 eV and its dE/dP is −0.5 meV per GPa.", "A slope of under 1 eV in the volume is within the method's error, so even its sign is unsure.", "The remaining notes are on the crystal's structure and ground state.", "Another structure of this formula is level with the crystal within the error of its estimate. The estimate rests on a stored DFT result in VASP's r²SCAN, shifted by a fit to the scale of our DFT code's r²SCAN. Only the shift depends on a structure that a learned potential relaxed."]}, "run_times": {"this_property": ["Our DFT code, r²SCAN relaxation in a fixed cell, 5 runs (42 atoms, 144 k-points): from 21 s (2 steps) to 34 s (4 steps) on 16 vCPUs (AMD EPYC), summing to 2.1 min.", "Our DFT code, r²SCAN single point with band energies, 3 runs (42 atoms, 64 k-points, bands at 23 k-points): 17 to 18 s each on 16 vCPUs (AMD EPYC), summing to 53 s.", "Together these used 48 vCPU-minutes."]}}